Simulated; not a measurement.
{"molecule": "CoCp(chd)", "what": "The cross section and rate for the ionisation of (1,3-cyclohexadiene)(cyclopentadienyl)cobalt by electrons, with its polarisability, in the gas", "formula": "C11H13Co", "ligands": {"Cp": "cyclopentadienyl", "chd": "1,3-cyclohexadiene"}, "about": "Each species is calculated as one molecule in vacuum, in its lowest form found. Molecules are chosen to fill series, and some have never been made.", "series": ["The ions of MCp(chd), in the gas", "The ions of Co(chd)X, in the gas", "The ions of CoCpL (L neutral), in the gas"], "method": {"structure": "The lowest form found of the neutral, a singlet, from starts that the learned potential OrbMol-v2 proposed. It was relaxed in ωB97X-D3(BJ), in PySCF.", "cross_section": "The binary-encounter-Bethe (BEB) model of Kim and Rudd (Phys. Rev. A 50, 3954), a formula with no fitted constant, on the binding and kinetic energies of Hartree–Fock orbitals from PySCF 2.15.1. Those are in def2-TZVP. The level with the largest share (63%) of the orbital that ωB97X-D3(BJ)'s ion lacks is moved to ωB97M-V's vertical ionisation energy, as is any that lies above that, and the others keep Hartree–Fock's energies, which are often too deep. The rates depend strongly on those levels, so they're rougher than the peak. It's the total over all the ions that a collision gives, but leaves out excitation followed by autoionisation. Orbitals of like energies are listed together. Atoms beyond Ne have that basis uncontracted, and SBKJC core potentials, after Huo and Kim (Chem. Phys. Lett. 319, 576). Ionisation from those cores is left out.", "on_G₀W₀'s_levels": "The same sum, on ωB97X-D3(BJ)'s orbitals in that basis, with their binding energies from PySCF's G₀W₀ (density-fitted, by analytic continuation), and with no level moved. Each estimates a band of the photoelectron spectrum, without spin–orbit coupling, though beyond about 20 eV a real band often breaks up into satellites. Levels that DFT puts deeper than 40 eV only keep DFT's energies, and are marked so. A level's make-up is Löwdin's, in the free atoms' orbitals.", "dipole_and_polarisability": "ωB97M-V without its VV10 term, in PySCF, with all electrons in x2c-TZVPPall and diffuse functions. The polarisability is the electronic part alone, from the dipole in small static fields."}, "checks_against_measurements": ["On 1 measured peak cross section of a transition metal's compound, BEB on Hartree–Fock's levels is off by 0.30 Å² (2.0%), but that is too few to judge. BEB on G₀W₀'s levels is off by 9.7%.", "The rates, and the cross sections away from the peak, aren't checked.", "On 23 measured first photoelectron bands of transition metals' compounds (mostly closed shells), G₀W₀ is off by a mean of 0.25 eV (2.6%) and at most 0.7 eV, which passes the limit of 5% that was set beforehand. Their deeper levels aren't checked.", "On 16 measured polarisabilities (of hydrides, halides, three metallocenes and OsO4), ωB97M-V is off by a mean of 0.31 Å³ (3.6%), which passes the limit of 6% that was set beforehand, as do its trends. It had no case like this one, so this counts as unchecked."], "doubts": ["Some of these results are doubtful; see the notes after them."], "vertical_ionisation_energy_eV": {"ωB97M-V": 6.67, "PBE0-D3(BJ)": 6.54, "r²SCAN-D4": 6.67, "B2GP-PLYP-D3(BJ)": 8.03}, "Hartree–Fock_orbitals_[binding_eV,kinetic_eV,electrons]": [[7.8, 59.1, 2], [8.9, 44.0, 2], [9.4, 41.2, 2], [10.1, 70.7, 2], [11.6, 33.7, 2], [12.4, 59.1, 2], [12.5, 41.1, 2], [13.2, 29.7, 2], [13.3, 162.4, 2, "moved to the ionisation energy"], [13.7, 144.6, 2], [14.5, 67.1, 2], [14.6, 46.4, 2], [14.6, 55.2, 2], [14.9, 30.3, 2], [14.9, 39.0, 2], [15.2, 108.8, 2], [15.3, 47.4, 2], [15.6, 68.5, 2], [16.0, 59.5, 2], [16.6, 27.5, 2], [17.9, 36.8, 2], [18.7, 33.7, 2], [19.8, 45.0, 2], [20.3, 37.5, 4], [21.9, 37.8, 2], [22.4, 37.7, 2], [26.5, 41.3, 6], [27.4, 38.2, 2], [30.7, 38.2, 2], [32.3, 38.5, 2], [80.8, 115.1, 6], [124.0, 60.7, 2], [305.5, 435.9, 22]], "BEB_cross_section_Å²": {"8 eV": 0.154, "10 eV": 0.89, "12 eV": 2.1, "15 eV": 4.43, "20 eV": 9.49, "30 eV": 17.5, "50 eV": 25.0, "70 eV": 27.0, "100 eV": 26.9, "200 eV": 22.2, "500 eV": 13.5, "1000 eV": 8.35}, "its_peak": {"eV": 82, "Å²": 27.2}, "BEB_rate_coefficient_for_Maxwellian_electrons_m³_per_s": {"kT = 2 eV": {"value": 1.2e-15, "with_the_methods'_highest_and_lowest_ionisation_energies": [9.5e-16, 1.2e-15]}, "kT = 3 eV": {"value": 7.1e-15, "with_the_methods'_highest_and_lowest_ionisation_energies": [6.3e-15, 7.2e-15]}, "kT = 5 eV": {"value": 3.8e-14, "with_the_methods'_highest_and_lowest_ionisation_energies": [3.6e-14, 3.9e-14]}, "kT = 10 eV": {"value": 1.8e-13, "with_the_methods'_highest_and_lowest_ionisation_energies": [1.8e-13, 1.8e-13]}}, "on_G₀W₀'s_levels": {"G₀W₀_levels_[binding_eV,kinetic_eV,electrons,make-up]": [[7.2, 78.7, 2, "67% C 2p, 24% Co 3d"], [7.3, 188.3, 2, "88% Co 3d"], [7.8, 152.8, 2, "71% Co 3d, 22% C 2p"], [8.3, 59.3, 2, "76% C 2p"], [8.3, 171.1, 2, "77% Co 3d"], [9.2, 77.3, 2, "65% C 2p, 28% Co 3d"], [9.2, 95.1, 2, "57% C 2p, 39% Co 3d"], [10.8, 37.0, 2, "80% C 2p"], [11.6, 40.0, 4, "77% C 2p"], [12.3, 34.4, 2, "60% C 2p, 34% H 1s"], [13.0, 37.8, 4, "77% C 2p"], [13.4, 29.2, 2, "82% C 2p"], [13.6, 34.7, 4, "77% C 2p"], [13.8, 40.0, 4, "67% C 2p, 25% H 1s"], [14.2, 35.4, 2, "81% C 2p"], [15.2, 24.4, 2, "73% C 2p, 20% H 1s"], [16.2, 36.3, 2, "38% H 1s, 34% C 2p"], [16.8, 27.7, 2, "63% C 2p, 27% H 1s"], [17.5, 30.1, 2, "54% C 2p, 28% H 1s"], [17.9, 37.3, 4, "48% C 2p, 25% C 2s"], [19.2, 38.7, 2, "45% C 2p, 33% C 2s"], [19.7, 38.4, 2, "40% C 2p, 35% C 2s"], [22.4, 43.1, 4, "55% C 2s, 29% C 2p"], [22.9, 41.3, 2, "59% C 2s, 24% C 2p"], [23.6, 39.3, 2, "57% C 2s, 23% C 2p"], [26.0, 38.8, 2, "67% C 2s"], [27.0, 38.9, 2, "61% C 2s, 25% C 2p"], [67.9, 114.3, 6, "99% Co 3p", "DFT's"], [105.9, 60.2, 2, "96% Co 3s", "DFT's"], [279.6, 435.5, 22, "99% C 1s", "DFT's"]], "BEB_cross_section_Å²": {"8 eV": 0.182, "10 eV": 1.22, "12 eV": 2.65, "15 eV": 5.97, "20 eV": 12.4, "30 eV": 22.1, "50 eV": 30.2, "70 eV": 32.2, "100 eV": 31.7, "200 eV": 25.9, "500 eV": 15.7, "1000 eV": 9.65}, "its_peak": {"eV": 78, "Å²": 32.3}, "BEB_rate_coefficient_for_Maxwellian_electrons_m³_per_s": {"kT = 2 eV": 1.5e-15, "kT = 3 eV": 9.3e-15, "kT = 5 eV": 5e-14, "kT = 10 eV": 2.3e-13}, "agreement": "Its first level, at 7.18 eV, is 8% above ωB97M-V's vertical ionisation energy. Its peak is 19% above that on Hartree–Fock's levels, and its rate at kT = 3 eV is 30% above theirs."}, "in_ωB97M-V": {"dipole_moment_D": 0.46, "mean_polarisability_Å³": 21.1}, "atoms_in_ωB97X-D3(BJ)_Å": "Co 0.000 0.000 0.000; C -1.215 -1.412 0.902; C -1.659 -1.118 -0.434; C -0.603 -1.441 -1.323; C 0.496 -1.932 -0.537; C 0.099 -1.945 0.828; H -1.793 -1.252 1.812; H -2.627 -0.700 -0.707; H -0.610 -1.318 -2.405; H 1.465 -2.242 -0.926; H 0.718 -2.246 1.672; C -0.837 2.625 -0.820; C 0.342 2.263 -1.741; C 1.182 1.168 -1.106; C 1.522 1.203 0.279; C 0.431 1.540 1.133; C -0.793 1.778 0.440; H -0.824 3.698 -0.555; H -1.796 2.447 -1.332; H -0.025 1.908 -2.717; H 0.971 3.147 -1.951; H 1.909 0.688 -1.771; H 2.467 0.825 0.679; H 0.500 1.432 2.219; H -1.700 1.803 1.056", "notes_on_the_results": {"doubts": ["The double hybrid lies 1.36 eV outside the other functionals' range for the vertical ionisation energy. Either side may be wrong, as where one determinant describes a species badly.", "In the reference determinant of B2GP-PLYP-D3(BJ), CoCp(chd)⁺ at the neutral's structure is a mixture of spins (⟨S²⟩ is 1.52, against 0.75 for a pure doublet), which makes B2GP-PLYP-D3(BJ) less sure."]}, "run_times": ["ωB97X-D3(BJ) relaxations of a neutral species, with its vibrations, and its single points in four functionals and with spin–orbit coupling, and its ions at that structure, its Hartree–Fock orbitals and its dipole in small fields, in PySCF (25 atoms): 1,419 s on 16 vCPUs (Intel Xeon).", "ωB97X-D3(BJ) single points of a neutral and its cation, with the neutral's Hartree–Fock orbitals and G0W0 levels, in PySCF (25 atoms): 545 s on 16 vCPUs (AMD EPYC)."]}